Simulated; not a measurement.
{"formula": "SrCO3", "space_group": "Pnma", "property": "point defect", "of": {"defect": "Ho on Sr's site"}, "method": {"name": "r²SCAN supercell at one k-point, searched from several starting structures in PBEsol, corrected for its size, and set against HSE06's band edges, with the 4f electrons of Ho held in the core, as many as Ho³⁺ has", "program": "VASP 6.6.1, with our DFT code for the band edges and the permittivity, and pydefect 0.10.1 for the correction", "known_error": "This sort of defect wasn't checked systematically, but donors' levels deeper than 0.1 eV were 0.4 eV from measured ones on average, and anion vacancies' 0.6 eV; any level at which the 4f shell of Ho gains or loses an electron is missing, and so is any charge that needs one; formation energies were 0.5 eV off for Schottky and Frenkel pairs, nearly all in halides, and a like calculation of neutral oxygen vacancies was 0.8 eV off."}, "notes": ["Charges from +1 to −1 were calculated, in a supercell of 80 atoms whose images lie 10.3 Å apart. There, at one mean-value k-point, away from Γ, VASP relaxed eleven defect structures with PBEsol, and then, with r²SCAN, the best at each charge that the defect held. A relaxation stops, often at its first step in the second functional, once it is predicted to gain under 4 meV more in the first or 8 meV in the second, and that gain is counted. One that runs out of steps may have up to 50 meV left. The size correction (after Kumagai and Oba) uses a static permittivity of 6.3 to 7.9 by axis.", "The 4f electrons of Ho are held in the core, so any band edge, level or trapping that they would bring is left out.", "This Ho has its usual valence at a charge of +1, so at −1 the last electrons may be trapped on the host's atoms beside it. Only the nearest neighbours are listed, so longer bonds may be left out. HSE06 often makes so wide a gap too narrow, by a few tenths of an eV or, in the widest, by over 2 eV, so levels may lie further from one edge or both than is given, and one just inside the true gap may be missed. The edges' error also passes into the formation energies of charged states, and of those with a shallow or localised carrier.", "The remaining notes are on the crystal's structure and ground state.", "The gap in r²SCAN is typically 20 to 30% too narrow, by our tests."], "values": {"host_band_gap_eV": 6.44, "stable_charges": [1, -1], "transition_levels": [{"charges": "+1/-1", "above_valence_band_eV": 4.52, "below_conduction_band_eV": 1.93}], "formation_energy_with_fermi_level_at_valence_band_top_eV": {"+1": -2.6, "0": 2.69, "-1": 6.44}, "formation_energy_with_fermi_level_in_mid_gap_eV": 0.62, "growth_for_these_energies": {"favours_the_defect": "most", "chemical_potentials_from_elements_at_0_K_eV": {"Ho": -6.46, "Sr": -5.18}, "in_equilibrium_with": ["elemental C", "solid Ho₂(CO₃)₃ (structure by analogy)", "solid Ho₂O₂(CO₃) (structure by analogy)"]}}, "structure": {"cell": {"a": 5.987, "b": 5.114, "c": 8.434}, "sites": [["Sr", "4c", 0.2434, 0.25, 0.0837], ["C", "4c", 0.087, 0.25, 0.7416], ["O", "4c", 0.0963, 0.25, 0.5894], ["O", "8d", 0.0876, 0.0321, 0.8183]], "relaxed_in": "r²SCAN", "starting_structure": "a measured one from the Crystallography Open Database"}, "ground_state": {"method": "r²SCAN", "program": "our DFT code", "energy_above_hull_meV_per_atom": 0, "magnetic_order": "none"}, "notes_on_the_results": {"notes": ["Aligned by the mean electrostatic potential, HSE06's valence-band top lies 0.89 eV below r²SCAN's, and its conduction-band bottom 0.46 eV above r²SCAN's, whose gap is 5.09 eV with the supercell's settings. Unless it is said below, a deep level stays put while those edges move, so its depth changes by that edge's shift.", "The level (+1/−1) takes more than one electron at once (negative U), and there the charge 0 lies 0.77 eV higher.", "At a charge of +1, it has 9 O at 2.34 to 2.59 Å and 3 C at 2.87 to 2.93 Å, where Sr had 9 O at 2.57 to 2.73 Å and 3 C at 3.05 Å. At a charge of −1, it has 9 O at 2.19 to 2.67 Å and 3 C at 2.66 to 3.05 Å, where Sr had 9 O at 2.57 to 2.73 Å and 3 C at 3.05 Å.", "O₂ is taken as no richer than at 1000 K and 1 bar, and all else is at 0 K. With the Fermi level less than 2.60 eV above the valence-band top its energy is below zero, so it would form until it had pushed the Fermi level back."]}, "run_times": {"this_property": ["Our DFT code, r²SCAN single point (20 atoms, 36 k-points): 4 s on 4 vCPUs (AMD EPYC).", "Our DFT code, HSE06 single point with band energies (20 atoms, 24 k-points, bands at 1 k-point): 35 s on 16 vCPUs (Intel Xeon).", "Our DFT code, r²SCAN single point with band energies (20 atoms, 90 k-points, bands at 4 k-points): 10 s on 4 vCPUs (AMD EPYC).", "Our DFT code, r²SCAN DFPT Γ-point phonons, permittivity and Born charges with their ground state (20 atoms, 36 k-points, further k-points of its own for the field's response): 32 s on 16 vCPUs (AMD EPYC).", "pydefect, finite-size charge corrections, 10 runs: 2 to 3 s each on 4 vCPUs, summing to 22 s.", "Its runs, timed or not, include those on the perfect crystal, and any on an element, but not those behind its hull of competing phases."]}}